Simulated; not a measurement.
{"formula": "Rb3KMg2Sn2", "space_group": "Pm", "property": "spin–orbit splittings at the band edges", "method": {"name": "r²SCAN with spin–orbit coupling", "program": "dft", "known_error": "In our tests on 11 semiconductors with no atom heavier than tellurium, r²SCAN's split-off energies were typically 5% under the measured ones (in Carrier and Wei, arXiv:cond-mat/0403409), while its gaps are usually too narrow, and its spin splittings have had only one test against measurement (Sakano et al., arXiv:1205.3005)."}, "notes": ["The bands, and so the gap, were made self-consistent with spin–orbit coupling, with no atom moved.", "Coordinates of k are in the reciprocal axes of the conventional cell."], "caution": "The crystal's structure or ground state is in some doubt; see the notes after the results.", "structure": {"cell": {"a": 7.193, "b": 6.641, "c": 7.303, "beta": 103.91}, "sites": [["Rb", "1a", 0, 0, 0], ["Rb", "1a", 0.3428, 0, 0.6649], ["Rb", "1b", 0.0747, 0.5, 0.3894], ["K", "1b", 0.7307, 0.5, 0.724], ["Mg", "2c", 0.5388, 0.2499, 0.1974], ["Sn", "1a", 0.7861, 0, 0.4504], ["Sn", "1b", 0.2947, 0.5, 0.9413]], "relaxed_in": "r²SCAN", "starting_structure": "a calculated one from the Open Quantum Materials Database"}, "values": {"r²SCAN_gap_without_the_coupling_eV": 0.42, "r²SCAN_gap_with_the_coupling_eV": 0.42, "valence_top_at": "zone-boundary point k = (0.5, 0, −0.5)", "conduction_bottom_at": "near k = (0, 0, 0.02)", "valence_spin_splitting_meV": 0, "valence_spin_splitting_coefficient_α_eV_Å": "under 0.05", "conduction_spin_splitting_meV": 7, "conduction_spin_splitting_coefficient_α_eV_Å": 0.25}, "ground_state": {"method": "r²SCAN", "program": "dft", "energy_above_hull_meV_per_atom": 2, "magnetic_order": "none"}, "notes_on_the_results": {"notes": ["Without the coupling, neither edge is a threefold level that lies clear of the other bands, so no split-off energy is given.", "Spins at the valence edge: the band's two branches lie within 1 meV of each other. Near the zone-boundary point k = (0.5, 0, −0.5) they have no splitting that is linear in k, or one with a coefficient under 0.05 eV Å. The fit gives about 0.013, which is too small to be resolved here.", "Spins at the conduction edge: the band's two branches lie 6.8 meV apart. The edge lies 0.018 Å⁻¹ from Γ, where time reversal makes them meet, and 1.5 meV lower than the band there. Near Γ they part by 2αk, with a linear coefficient α of 0.25 eV Å roughly across [3 0 2] and next to nothing along it. The spins circle round the point at right angles to k, in Rashba's pattern. Their component along any one axis makes up at most 51% of their squared length, with each direction of k weighted by its splitting squared. Rashba's pattern makes up 92% of the spins' squared length, with the same weights.", "The remaining notes are on the crystal's structure and ground state.", "In r²SCAN, a gap as narrow as this crystal's is often half the real one, or less."]}, "run_times": {"this_property": ["r²SCAN+SOC single point with band energies (8 atoms, 40 k-points, with a search for the band edges over many further k-points): 58 s on 16 vCPUs (Intel Xeon)."]}}